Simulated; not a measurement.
{"formula": "SrSc4Si5O17", "space_group": "P2_1/m", "property": "Bader charges", "method": {"name": "r²SCAN, with Bader's analysis of the density", "program": "our DFT code", "known_error": "In our tests on over 100 crystals, our DFT code's and VASP's mean charges of an element differed by 0.01 e in the median, and by about 0.3 e at most, in perchlorates, where our DFT code's match a calculation with all the electrons."}, "notes": ["Sites are numbered by element in the order of the structure's list, and are given only where an element's atoms differ by 0.05 e or more.", "A Bader charge is not an oxidation state: in a salt it's usually smaller, and in an alloy it also counts how the atoms share the space.", "Our own script averages the atoms' charges, and gives any maximum of the density on a bond between two like atoms of a non-metal or metalloid to those atoms.", "The remaining notes are on the crystal's structure and ground state.", "The gap in r²SCAN is typically 20 to 30% too narrow, by our tests."], "values": {"mean_charges_e": {"Sr": 1.69, "Sc": 2.17, "Si": 3.33, "O": -1.59}, "charges_of_unlike_sites_e": {"O1": -1.71, "O2": -1.59, "O3": -1.58, "O4": -1.7, "O5": -1.57, "O6": -1.55, "O7": -1.55, "O8": -1.55, "O9": -1.58, "O10": -1.57}, "mean_basin_volumes_Å3": {"Sr": 17.8, "Sc": 8.7, "Si": 2.7, "O": 14.9}}, "structure": {"cell": {"a": 5.278, "b": 19.255, "c": 6.565, "beta": 106.56}, "sites": [["Sr", "2e", 0.2322, 0.25, 0.2745], ["Sc", "4f", 0.3042, 0.0381, 0.6124], ["Sc", "4f", 0.3581, 0.6601, 0.0384], ["Si", "2e", 0.0633, 0.25, 0.757], ["Si", "4f", 0.198, 0.0635, 0.0907], ["Si", "4f", 0.234, 0.6328, 0.5154], ["O", "2a", 0, 0, 0], ["O", "2e", 0.3638, 0.25, 0.9084], ["O", "2e", 0.8509, 0.25, 0.8932], ["O", "4f", 0.0239, 0.1833, 0.5979], ["O", "4f", 0.0287, 0.1323, 0.1028], ["O", "4f", 0.092, 0.5595, 0.5352], ["O", "4f", 0.3738, 0.0756, 0.9242], ["O", "4f", 0.3861, 0.0357, 0.3189], ["O", "4f", 0.3896, 0.6707, 0.7339], ["O", "4f", 0.4186, 0.6271, 0.3548]], "relaxed_in": "r²SCAN", "starting_structure": "a calculated one from the Materials Project"}, "ground_state": {"method": "r²SCAN", "program": "our DFT code", "energy_above_hull_meV_per_atom": 0, "magnetic_order": "none"}, "run_times": {"this_property": ["Our DFT code, r²SCAN single point with Bader charges (54 atoms, 60 k-points): 44 s on 16 vCPUs (AMD EPYC)."]}}